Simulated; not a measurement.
{"formula": "AuAlS2", "space_group": "P6_3/mmc", "property": "lattice thermal conductivity", "of": {"temperature_K": 600}, "method": {"name": "the phonons' Boltzmann equation with three-phonon, four-phonon and isotope scattering, and wave-like tunnelling between branches, on forces from r²SCAN", "program": "The DFT code, phono3py 4.13 and FourPhonon 1.3, with our own scripts for the force constants", "known_error": "In our test of r²SCAN near 300 K on 44 crystals that are bonded in three dimensions, it lay typically 13% above single crystals' measured values and 50% above polycrystals', and one in ten was off by a factor of 2."}, "notes": ["The crystal is taken as perfectly ordered, and any mixing of its elements on one kind of site, as in a solid solution, would usually lower the conductivity, and greatly if their masses differ widely.", "The conductivity is a mean over directions, for the perfect lattice as it is at 0 K, whether or not that survives to this temperature.", "The force constants were fitted to the forces in 78 randomly displaced supercells, with Born charges found by perturbation theory with r²SCAN.", "The strongest bonds set the cubic forces' share, which says little of a loosely held atom.", "The carriers' medians are weighted by the heat that each mode carries, and that of the free path needn't be the product of the other two. These medians follow whichever modes still carry the heat, so more scattering can raise them.", "Branches are counted from the lowest at each wavevector.", "The phonons' mesh has 1,445 wavevectors, and a listed mode's share of the heat is that of all its equivalent wavevectors together. The modes nearest Γ also stand for the longer waves that the mesh misses, so their shares, and those of the lowest frequencies, depend on the mesh. The four-phonon rates are sampled at random, so the lifetime and share of a mode that is scattered mostly that way can be far off.", "Tunnelling between branches is in the conductivity, and is left out of the shares of the heat and of the medians.", "Wavevectors q are in the reciprocal axes of the conventional cell.", "The values leave out spin–orbit coupling.", "The remaining notes are on the crystal's structure and ground state.", "The gap in r²SCAN is typically 20 to 30% too narrow, by our tests."], "caution": "Some of these results are doubtful; see the notes after them.", "values": {"conductivity_W_per_m_K": 7.9, "conductivity_by_axis_W_per_m_K": {"a": 6.5, "b": 6.5, "c": 11}, "isotopically_pure_conductivity_W_per_m_K": 7.9, "conductivity_in_100_nm_grains_W_per_m_K": 5.4, "conductivity_by_axis_within_one_100_nm_grain_W_per_m_K": {"a": 5.0, "b": 5.0, "c": 6.2}, "frequency_below_which_heat_is_carried_in_100_nm_grains_cm-1": {"50%": 96, "90%": 239}, "percent_of_heat_by_the_lowest_three_branches_in_100_nm_grains": 17, "lattice_thermal_diffusivity_mm2_per_s": 3.8, "isochoric_heat_capacity_MJ_per_m3_K": 2.06, "heat_carriers": {"median_free_path_nm": 25, "median_speed_km_per_s": 3.4, "median_lifetime_ps": 7.8, "percent_of_heat_capacity_that_carries_half_the_heat": 2.2}, "frequency_below_which_heat_is_carried_cm-1": {"50%": 72, "90%": 206}, "percent_of_heat_by_frequency_cm-1": {"0 to 50": 37, "50 to 100": 28, "100 to 150": 12, "150 to 200": 12, "200 to 250": 5, "250 to 300": 3, "over 300": 3}, "percent_of_heat_by_branch": {"1": 10, "2": 9, "3": 12, "4": 2, "5": 22, "6": 6, "7 to 24": 39}, "modes_that_carry_the_most_heat": [{"branch": 3, "at": "q = (1/17, 0, 1/5)", "equivalent_wavevectors": 12, "frequency_cm-1": 38, "speed_km_per_s": 6.3, "lifetime_ps": 41, "percent_of_heat": 7.4}, {"branch": 5, "at": "q = (0, 0, 1/5)", "equivalent_wavevectors": 2, "frequency_cm-1": 35, "speed_km_per_s": 7.3, "lifetime_ps": 69, "percent_of_heat": 2.5}, {"branch": 1, "at": "q = (1/17, 0, 0)", "equivalent_wavevectors": 6, "frequency_cm-1": 10, "speed_km_per_s": 1.6, "lifetime_ps": 300, "percent_of_heat": 2.4}, {"branch": 5, "at": "q = (1/17, 0, 2/5)", "equivalent_wavevectors": 12, "frequency_cm-1": 68, "speed_km_per_s": 6.2, "lifetime_ps": 17, "percent_of_heat": 2.2}, {"branch": 2, "at": "q = (1/17, 0, 1/5)", "equivalent_wavevectors": 12, "frequency_cm-1": 24, "speed_km_per_s": 2.6, "lifetime_ps": 70, "percent_of_heat": 2.1}, {"branch": 1, "at": "q = (1/17, 0, 1/5)", "equivalent_wavevectors": 12, "frequency_cm-1": 17, "speed_km_per_s": 2.2, "lifetime_ps": 85, "percent_of_heat": 1.9}, {"branch": 5, "at": "q = (2/17, 1/17, 2/5)", "equivalent_wavevectors": 24, "frequency_cm-1": 72, "speed_km_per_s": 5.0, "lifetime_ps": 12, "percent_of_heat": 1.9}, {"branch": 3, "at": "q = (1/17, 0, 0)", "equivalent_wavevectors": 6, "frequency_cm-1": 25, "speed_km_per_s": 3.1, "lifetime_ps": 64, "percent_of_heat": 1.7}], "heat_capacity_weighted_anharmonic_linewidth_percent_of_frequency": 3.1, "cubic_forces_at_classical_thermal_displacements_percent_of_harmonic": 24, "four_phonon_percent_of_heat_carrying_phonons_scattering": 16, "tunnelling_percent_of_conductivity": 2}, "structure": {"cell": {"a": 3.541, "c": 14.285}, "sites": [["Au", "2c", "1/3", "2/3", 0.25], ["Al", "2a", 0, 0, 0], ["S", "4f", "1/3", "2/3", 0.089]], "relaxed_in": "r²SCAN", "starting_structure": "a calculated one, made by putting other elements into a structure from the Materials Project or the Crystallography Open Database and relaxing it with the learned potential PET-OMat"}, "ground_state": {"method": "r²SCAN", "program": "dft", "energy_above_hull_meV_per_atom": 0, "magnetic_order": "none"}, "notes_on_the_results": {"notes": ["The conductivity would be 25% higher without four-phonon scattering, and unchanged in the relaxation-time approximation.", "Our own correction for the longest sound waves, which phono3py's mesh samples poorly, gives 8% of the conductivity.", "The grains' walls are taken to scatter every phonon. The conductivity in grains includes 0.17 W/(m K) of tunnelling, which was calculated again with the walls' scattering added to the modes' widths. The values by axis within one grain include tunnelling.", "By the fitted force constants, the lowest optical mode at Γ is 39 cm⁻¹, moving the atoms mostly perpendicular to c, with 67% of its kinetic energy on S and 33% on Al; and the lowest mode of the waves that double the cell, at A, is 19 cm⁻¹, moving the atoms mostly perpendicular to c, with 58% of its kinetic energy on Au, 29% on S and 13% on Al. Under 40 cm⁻¹ the fit can be off by tens of cm⁻¹, and can hide a weak instability. A mode can be low because its atoms are heavy, so these shares needn't show which atom is held most loosely.", "A separate calculation of its harmonic spectrum, by frozen waves, found no imaginary mode at its own wavevectors."]}, "run_times": {"this_property": ["Drawing of randomly displaced supercells: 1 s on 4 vCPUs (AMD EPYC).", "r²SCAN single point, 66 runs: from 5 s (40 atoms, 10 k-points) to 21 s (40 atoms, 20 k-points) on 16 vCPUs (AMD EPYC), summing to 12 min.", "r²SCAN single point, 16 runs (24 atoms): from 12 s (18 k-points) to 19 s (20 k-points) on 4 vCPUs (AMD EPYC), summing to 4.1 min.", "r²SCAN DFPT permittivity and Born charges with their ground state (8 atoms, 128 k-points, further k-points of its own for the field's response): 39 s on 4 vCPUs (AMD EPYC).", "phono3py and FourPhonon, phonon Boltzmann transport with three-phonon scattering and randomly sampled four-phonon processes, after a fit of force constants to given forces (8 atoms, 1,445 three-phonon q-points): 5.4 min on 16 vCPUs (AMD EPYC).", "Together these used 4.9 vCPU-hours."]}}